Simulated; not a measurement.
{"series": "Ni adatoms at steps of Os", "what_changes": "the step", "about": "These values are gathered from the members' own records, and the series may have further members that aren't given here. A pair of members is compared in the methods that have both. The methods disagree on it if two put it in opposite orders, each by more than any stated margin, and it's otherwise too close to tell if one is within that margin. Signs are counted likewise. A percentage is null where the mean size is within the margin. Agreement between methods doesn't show that they're right.", "quantities": [{"quantity": "barrier for hopping along the step's foot, in eV", "methods_and_checks": ["Plane-wave PAW in the DFT code. Sites and paths were searched on a learned potential that was corrected to each member's first method, and were converged in every semilocal one, while any hybrid's values are single points. The steps lie only four to six rows apart, and wider terraces weren't tried. That, the slab's thinness and its k-mesh can each move a small value by a large part of itself. A barrier for hopping is the highest saddle on the lowest route that was found from the adatom's lowest site to a copy of it, less that site's energy. Against 5 measured barriers along steps, r²SCAN+rVV10's median error is 35% (0.27 eV), and against 10 measured Ehrlich–Schwoebel barriers it is 0.15 eV (120% of their mean size), with 0.68 eV the worst. PBEsol's are 39% and 136%, and RPBE's 30% and 98%. Always guessing the median measured value would err by 18% and 0.05 eV (44%), so both miss our marks. It was noticed afterwards that one measured descent probably counts from a trap at the step's brink. Counted so, r²SCAN+rVV10's median error falls to 0.10 eV (85%), which still misses. Real steps have kinks, at which descent can be easier."], "members": [{"member": "a B step (with a triangular microfacet) of Os(0001)", "r²SCAN+rVV10": 0.535, "PBEsol": 0.559, "RPBE": 0.485}, {"member": "an A step (with a square microfacet) of Os(0001)", "note": "Its own record lists a doubt.", "r²SCAN+rVV10": 0.985, "PBEsol": 0.981, "RPBE": 0.851}], "agreement": {"margin": 0.02, "all methods": {"on_each_member's_sign": {"agree": 2, "disagree": 0}, "on_each_pair's_order": {"agree": 1, "disagree": 0}}, "PBEsol against r²SCAN+rVV10": {"on_each_member's_sign": {"agree": 2, "disagree": 0}, "on_each_pair's_order": {"agree": 1, "disagree": 0}, "mean_difference": 0.01, "mean_absolute_difference_as_percent_of_the_mean_size": 1.8, "mean_absolute_difference_in_changes_between_members_as_percent_of_their_mean_size": 6.2}, "RPBE against r²SCAN+rVV10": {"on_each_member's_sign": {"agree": 2, "disagree": 0}, "on_each_pair's_order": {"agree": 1, "disagree": 0}, "mean_difference": -0.092, "mean_absolute_difference_as_percent_of_the_mean_size": 12.1, "mean_absolute_difference_in_changes_between_members_as_percent_of_their_mean_size": 18.7}}}, {"quantity": "Ehrlich–Schwoebel barrier, by a hop, in eV", "methods_and_checks": ["Plane-wave PAW in the DFT code. Sites and paths were searched on a learned potential that was corrected to each member's first method, and were converged in every semilocal one, while any hybrid's values are single points. The steps lie only four to six rows apart, and wider terraces weren't tried. That, the slab's thinness and its k-mesh can each move a small value by a large part of itself. An Ehrlich–Schwoebel barrier is the descent's saddle less that of the terrace's hop. Against 5 measured barriers along steps, r²SCAN+rVV10's median error is 35% (0.27 eV), and against 10 measured Ehrlich–Schwoebel barriers it is 0.15 eV (120% of their mean size), with 0.68 eV the worst. PBEsol's are 39% and 136%, and RPBE's 30% and 98%. Always guessing the median measured value would err by 18% and 0.05 eV (44%), so both miss our marks. It was noticed afterwards that one measured descent probably counts from a trap at the step's brink. Counted so, r²SCAN+rVV10's median error falls to 0.10 eV (85%), which still misses. Real steps have kinks, at which descent can be easier."], "members": [{"member": "a B step (with a triangular microfacet) of Os(0001)", "r²SCAN+rVV10": 0.169, "PBEsol": 0.152, "RPBE": 0.097}, {"member": "an A step (with a square microfacet) of Os(0001)", "note": "Its own record lists a doubt.", "r²SCAN+rVV10": 0.095, "PBEsol": 0.105, "RPBE": 0.001}], "agreement": {"margin": 0.02, "all methods": {"on_each_member's_sign": {"agree": 1, "disagree": 0, "too_close_to_tell": 1}, "on_each_pair's_order": {"agree": 1, "disagree": 0}}, "PBEsol against r²SCAN+rVV10": {"on_each_member's_sign": {"agree": 2, "disagree": 0}, "on_each_pair's_order": {"agree": 1, "disagree": 0}, "mean_difference": -0.0035, "mean_absolute_difference_as_percent_of_the_mean_size": 10.2, "mean_absolute_difference_in_changes_between_members_as_percent_of_their_mean_size": 36.5}, "RPBE against r²SCAN+rVV10": {"on_each_member's_sign": {"agree": 1, "disagree": 0, "too_close_to_tell": 1}, "on_each_pair's_order": {"agree": 1, "disagree": 0}, "mean_difference": -0.083, "mean_absolute_difference_as_percent_of_the_mean_size": 62.9, "mean_absolute_difference_in_changes_between_members_as_percent_of_their_mean_size": 29.7}}}, {"quantity": "energy at the step's foot, from the terrace, in eV", "methods_and_checks": ["Plane-wave PAW in the DFT code. Sites and paths were searched on a learned potential that was corrected to each member's first method, and were converged in every semilocal one, while any hybrid's values are single points. The steps lie only four to six rows apart, and wider terraces weren't tried. That, the slab's thinness and its k-mesh can each move a small value by a large part of itself. It is negative where the step's foot binds the adatom more strongly than the terrace does. It wasn't checked against measurements."], "members": [{"member": "a B step (with a triangular microfacet) of Os(0001)", "r²SCAN+rVV10": -0.49, "PBEsol": -0.554, "RPBE": -0.39}, {"member": "an A step (with a square microfacet) of Os(0001)", "note": "Its own record lists a doubt.", "r²SCAN+rVV10": -1.102, "PBEsol": -1.097, "RPBE": -0.931}], "agreement": {"margin": 0.02, "all methods": {"on_each_member's_sign": {"agree": 2, "disagree": 0}, "on_each_pair's_order": {"agree": 1, "disagree": 0}}, "PBEsol against r²SCAN+rVV10": {"on_each_member's_sign": {"agree": 2, "disagree": 0}, "on_each_pair's_order": {"agree": 1, "disagree": 0}, "mean_difference": -0.0295, "mean_absolute_difference_as_percent_of_the_mean_size": 4.3, "mean_absolute_difference_in_changes_between_members_as_percent_of_their_mean_size": 11.3}, "RPBE against r²SCAN+rVV10": {"on_each_member's_sign": {"agree": 2, "disagree": 0}, "on_each_pair's_order": {"agree": 1, "disagree": 0}, "mean_difference": 0.136, "mean_absolute_difference_as_percent_of_the_mean_size": 17.0, "mean_absolute_difference_in_changes_between_members_as_percent_of_their_mean_size": 11.6}}}, {"quantity": "adsorption energy at the step's foot, in eV", "methods_and_checks": ["Plane-wave PAW in the DFT code. Sites and paths were searched on a learned potential that was corrected to each member's first method, and were converged in every semilocal one, while any hybrid's values are single points. The steps lie only four to six rows apart, and wider terraces weren't tried. That, the slab's thinness and its k-mesh can each move a small value by a large part of itself. An adsorption energy is from the clean slab and the free atom, and is negative where the atom binds. Against 26 measured adsorption energies of metal atoms, nearly all on metals, r²SCAN+rVV10's median error is 26% (0.53 eV; always guessing the measured median gives 15%), and it binds too strongly in 21. That misses our mark of 10%."], "members": [{"member": "a B step (with a triangular microfacet) of Os(0001)", "r²SCAN+rVV10": -4.802, "PBEsol": -5.525, "RPBE": -4.245}, {"member": "an A step (with a square microfacet) of Os(0001)", "note": "Its own record lists a doubt.", "r²SCAN+rVV10": -5.396, "PBEsol": -6.053, "RPBE": -4.756}], "agreement": {"margin": 0.02, "all methods": {"on_each_member's_sign": {"agree": 2, "disagree": 0}, "on_each_pair's_order": {"agree": 1, "disagree": 0}}, "PBEsol against r²SCAN+rVV10": {"on_each_member's_sign": {"agree": 2, "disagree": 0}, "on_each_pair's_order": {"agree": 1, "disagree": 0}, "mean_difference": -0.69, "mean_absolute_difference_as_percent_of_the_mean_size": 13.5, "mean_absolute_difference_in_changes_between_members_as_percent_of_their_mean_size": 11.1}, "RPBE against r²SCAN+rVV10": {"on_each_member's_sign": {"agree": 2, "disagree": 0}, "on_each_pair's_order": {"agree": 1, "disagree": 0}, "mean_difference": 0.598, "mean_absolute_difference_as_percent_of_the_mean_size": 11.7, "mean_absolute_difference_in_changes_between_members_as_percent_of_their_mean_size": 14.0}}}]}